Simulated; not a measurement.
{"series": "Exchange of hydroxide, oxide or water for C₄H₆O₅, to give Ti(IV) with 1 × L-malate, at a net charge of q", "what_changes": "the net charge q, by protons", "about": "These values are gathered from the members' own records, and the series may have further members that aren't given here. A pair of members is compared in the methods that have both. The methods disagree on it if two put it in opposite orders, each by more than any stated margin, and it's otherwise too close to tell if one is within that margin. Signs are counted likewise. A percentage is null where the mean size is within the margin. Agreement between methods doesn't show that they're right.", "quantities": [{"quantity": "log₁₀ K of exchange, with 12 outer waters", "methods_and_checks": ["Single points in def2-TZVPD and SMD water, with any CCSD(T) in a local approximation (DLPNO) and near its basis limit, on B3LYP-D4's structures and vibrations of the lowest forms that a learned potential proposed, at 25 °C. Any CCSD(T) has ωB97M-V's outer waters. All methods share their arrangements, which scatter by about 6 kJ/mol a solute, so small differences between members may be chance. We found too few measured constants of this sort to check it. As a rough guide, this is the check of our binding constants. Against 553 binding constants that were measured, or follow from measured constants, ωB97M-V's values with 12 outer waters were 2.5 powers of ten off on average (50% of their mean size), with a mean error of +1.8.", {"for": ["q = 0", "q = −2"], "about": "The local approximation can err more for a metal's oxo ions than for other species. On seven such reactions it was within 0.04 eV of canonical CCSD(T) for four, and off by 1.0, 2.2 and 2.3 powers of ten for the rest, the last being for HMnO₄'s pKa with no outer waters, which it puts at −2.0 against the canonical −4.3 (about 50% off)."}], "members": [{"member": "q = +2", "note": "[TiO(H₂O)₅]²⁺ + C₄H₆O₅ ⇌ [TiO(C₄H₆O₅)(H₂O)₄]²⁺ + H₂O.", "ωB97M-V": -0.4, "PBE0-D3(BJ)": -0.1, "r²SCAN-D4": -0.6}, {"member": "q = 0", "note": "[Ti(OH)₄(H₂O)₂] + C₄H₆O₅ ⇌ [Ti(C₄H₃O₅)(OH)(H₂O)₂] + 3 H₂O.", "ωB97M-V": 9.4, "PBE0-D3(BJ)": 12.0, "r²SCAN-D4": 9.4, "CCSD(T)": 13.0}, {"member": "q = −2", "note": "[TiO(OH)₄]²⁻ + C₄H₆O₅ ⇌ [Ti(C₄H₃O₅)(OH)₃]²⁻ + 2 H₂O.", "ωB97M-V": 15.6, "PBE0-D3(BJ)": 16.1, "r²SCAN-D4": 14.4}]}, {"quantity": "log₁₀ K of exchange, with no outer waters", "methods_and_checks": ["Single points in def2-TZVPD and SMD water, with any CCSD(T) in a local approximation (DLPNO) and near its basis limit, on B3LYP-D4's structures and vibrations of the lowest forms that a learned potential proposed, at 25 °C. Each species' form was chosen by ωB97M-V, allowing for outer waters, and so needn't be its lowest without them, or in another method. We found too few measured constants of this sort to check it. As a rough guide, this is the check of our binding constants. Against 553 binding constants that were measured, or follow from measured constants, ωB97M-V's values with no outer waters were 9.3 powers of ten off on average (185% of their mean size), with a mean error of +9.3.", {"for": ["q = 0", "q = −2"], "about": "The local approximation can err more for a metal's oxo ions than for other species. On seven such reactions it was within 0.04 eV of canonical CCSD(T) for four, and off by 1.0, 2.2 and 2.3 powers of ten for the rest, the last being for HMnO₄'s pKa with no outer waters, which it puts at −2.0 against the canonical −4.3 (about 50% off)."}], "members": [{"member": "q = +2", "note": "[TiO(H₂O)₅]²⁺ + C₄H₆O₅ ⇌ [TiO(C₄H₆O₅)(H₂O)₄]²⁺ + H₂O.", "ωB97M-V": -2.3, "PBE0-D3(BJ)": -1.2, "r²SCAN-D4": -1.6, "LC-ωPBE-D3(BJ)": -1.9}, {"member": "q = 0", "note": "[Ti(OH)₄(H₂O)₂] + C₄H₆O₅ ⇌ [Ti(C₄H₃O₅)(OH)(H₂O)₂] + 3 H₂O.", "ωB97M-V": 10.5, "PBE0-D3(BJ)": 11.8, "r²SCAN-D4": 11.0, "LC-ωPBE-D3(BJ)": 12.5, "CCSD(T)": 14.1}, {"member": "q = −2", "note": "[TiO(OH)₄]²⁻ + C₄H₆O₅ ⇌ [Ti(C₄H₃O₅)(OH)₃]²⁻ + 2 H₂O.", "ωB97M-V": 24.9, "PBE0-D3(BJ)": 25.9, "r²SCAN-D4": 26.4, "LC-ωPBE-D3(BJ)": 25.6}]}, {"quantity": "the product's shortest bond from the centre to that ligand, in Å", "methods_and_checks": ["B3LYP-D4 in C-PCM water, with no outer waters. Each species' form was chosen by ωB97M-V, allowing for outer waters, and so needn't be its lowest without them, or in another method."], "members": [{"member": "q = +2", "note": "In [TiO(C₄H₆O₅)(H₂O)₄]²⁺.", "B3LYP-D4": 2.439}, {"member": "q = 0", "note": "In [Ti(C₄H₃O₅)(OH)(H₂O)₂].", "B3LYP-D4": 1.825}, {"member": "q = −2", "note": "In [Ti(C₄H₃O₅)(OH)₃]²⁻.", "B3LYP-D4": 1.914}]}]}